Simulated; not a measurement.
{"formula": "CuNb(PO4)2", "space_group": "P2_1/m", "property": "band gap", "method": {"name": "HSE06, without phonons or spin–orbit coupling, but for the values that name the coupling", "program": "dft", "known_error": "In our tests on nine compounds of Cu with an early transition metal, HSE06 was usually too wide, by 0.3 eV on average, and in two such oxides of Ag it was within 0.25."}, "notes": ["HSE06's band edges were sought on its k-mesh, at points where the ground state's bands lie at or near their edges, and where its own levels pointed to a narrower gap. So a place that symmetry doesn't fix is usually taken from those bands, and is only rough.", "Coordinates of k are in the reciprocal axes of the conventional cell.", "The remaining notes are on the crystal's structure and ground state.", "r²SCAN binds monovalent Cu in oxides too weakly against divalent Cu and the metal, by about 0.1 eV for each Cu atom in our test against measurement. So it makes Cu₂O unstable against CuO and Cu, though the real one is stable."], "structure": {"cell": {"a": 5.084, "b": 6.066, "c": 9.728, "beta": 91.79}, "sites": [["Cu", "2e", 0.0981, 0.25, 0.215], ["Nb", "2e", 0.4228, 0.25, 0.7249], ["P", "2e", 0.5772, 0.25, 0.4063], ["P", "2e", 0.8458, 0.25, 0.9072], ["O", "2e", 0.1212, 0.25, 0.8439], ["O", "2e", 0.2838, 0.25, 0.3878], ["O", "2e", 0.649, 0.25, 0.563], ["O", "2e", 0.8623, 0.25, 0.0594], ["O", "4f", 0.2909, 0.5432, 0.6572], ["O", "4f", 0.3223, 0.5582, 0.1593]], "relaxed_in": "r²SCAN", "starting_structure": "a calculated one from the Alexandria database"}, "values": {"band_gap_eV": 1.19, "gap_type": "indirect", "valence_top_at": "near k = (0.02, 0.47, 0.46)", "conduction_bottom_at": "zone-boundary point k = (0.5, 0, −0.5)", "least_direct_gap_eV": 1.3, "least_direct_gap_at": "near k = (0, 0.44, 0.5)", "band_gap_with_spin_orbit_eV": 1.18}, "ground_state": {"method": "r²SCAN", "program": "dft", "energy_above_hull_meV_per_atom": 81, "band_gap_eV": 0.48, "magnetic_order": "none"}, "notes_on_the_results": {"notes": ["The gap with spin–orbit coupling is HSE06's, less the 0.01 eV that the coupling takes from the gap in r²SCAN on this structure."]}, "run_times": {"this_property": ["HSE06 single point with band energies (24 atoms, 60 k-points, bands at 9 k-points): 43 s on 16 vCPUs (AMD EPYC).", "r²SCAN+SOC single point with band energies (24 atoms, 48 k-points, with a search for the band edges over many further k-points): 22 s on 16 vCPUs (AMD EPYC).", "Together these used 17 vCPU-minutes.", "Of these, the runs added for a study of the band edges with spin–orbit coupling (methods run: r²SCAN+SOC) used 5.9 vCPU-minutes.", "A calculation may also rest on runs that weren't added for it."]}}